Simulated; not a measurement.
{"material": "amorphous Ti₀.₆Al₀.₄O₁.₃₁N₀.₃₃ on monolayer MoS₂", "family": "amorphous insulators on monolayer channels", "design": {"channel": "MoS2", "host": "Ti", "guest": "Al", "share": 0.4, "nitrogen": 0.2}, "what": "one periodic stack of amorphous Ti₀.₆Al₀.₄O₁.₃₁N₀.₃₃ and monolayer MoS₂, with two interfaces", "formula": "Al19Mo12Ti29H8N17O65S24", "method": "A stack is periodic, with one perfect trigonal prismatic sheet of 12 formula units between the two faces of a film of the insulator. The film was melted and quenched alone by the learned potential PET-MAD, with every mass set to 25 u, and four hydrogens on each face, which extra anions balance (two H₂O in an oxide). Restraints kept it within 21 Å, the anions apart, and each hydrogen on an anion near its face. That potential, with D3's dispersion, laid the sheet on the film and set the stack's height. Then r²SCAN+rVV10 relaxed its atoms for up to about eight steps at Γ, and r²SCAN at one other k-point lined up the sheet and the film's middle by the potentials at their atoms. The insulator's edges are medians over 6 cells of the glass alone, which PET-MAD quenched and r²SCAN relaxed. They are from PBE0 with 1/ε∞ of exact exchange, in one snapshot of PET-MAD's zero-point and 300 K vibrations. The sheet is cut from the 2H crystal, as r²SCAN+rVV10 relaxes that. Its edges are the free sheet's in HSE06, each moved as spin–orbit coupling moves r²SCAN's. The code is our DFT code, but for the crystal, the spin–orbit shifts and the glass's ε∞, which are VASP's.", "check_against_measurements": {"summary": "This method failed its check, against 20 barriers for holes by photoemission on MoS₂ and WS₂ of one or more layers. A change of insulator was 1.31 eV off (root mean square), where 0.5 was allowed and predicting no change gives 1.28. The values were 1.0 eV off, and the worst, one each of TiO₂ and ZnO, 2.5 eV. Three changes of channel on silica were 0.95 eV off, against 0.57. Six conduction edges by internal photoemission were from 0.4 eV too low to 1.4 eV too high. These figures are from before hydrogen was tethered to the anions in the melt. The channel's gap, which the barrier for electrons subtracts, is unchecked, as are the density, the permittivity and the bonds.", "properties": {}}, "caveats": ["The barriers rest on the dipoles of the film's faces, which the potential and the assumed amount of hydrogen set, and the standard errors leave that out. The potential feels no long-range field, and nothing keeps a film unpolarised. So a stack's barriers are for the film's middle, between faces whose own can differ by 2 eV. An insulator that is grown on a sheet may meet it quite differently, and its screening of the sheet's gap isn't included.", "A stack has a gap if r²SCAN gives it over 0.3 eV at its one k-point. The others are averaged in, and the mean is unsound if they are the majority.", "By our own rule, a cell is partly crystallised if its cations' strongest Bragg peak is over half a perfect crystal's. Glassy ones have 0.15 to 0.4 of it, and some lie between.", "The hybrid's gaps of these glasses can miss those of real films by about 2 eV either way. Silica's is 9.9 eV against a measured 8.9 (Afanas'ev and Stesmans, 2000).", "The quick quench leaves defects in some films, such as molecules of water, or silicon with under four anions."], "against_photoemission": "This very pair wasn't compared. In the check's TiO₂ on monolayer MoS₂, the barrier for holes is within 0.1 eV of one group's measured value. In the check's TiO₂ on multilayer MoS₂, the barrier for holes is 2.49 eV above one group's measured value. Those two groups' measurements conflict by about 2.5 eV, once the calculated change with thickness is allowed for. Nitrogen moves the valence edge, and this design may miss by another amount.", "this_stack": {"electron_barrier_ev": 0.93, "hole_barrier_ev": 1.086, "r2scan_gap_at_one_k_point_ev": 2.073}, "mean_of_all_stacks": {"electron_barrier_ev": 0.739, "hole_barrier_ev": 1.278, "percent_with_a_gap": 100.0}, "partly_crystallised": false, "strongest_bragg_peak_of_the_cations": 0.227, "closest_pair_across_without_hydrogen": {"atoms": "S–O", "angstrom": 2.74}, "hydrogens_on_no_anion": 0, "oxygens_with_two_or_more_hydrogens": 1, "quench_ps": 14.7, "structure_from_learned_potential": {"lattice_angstrom": [[11.0, 0.0, 0.0], [-5.5, 9.526, 0.0], [0.0, 0.0, 24.313]], "sites_fractional": [["Mo", 0.1645, 0.6634, 0.0633], ["S", 0.8321, 0.3301, 0.9985], ["S", 0.8331, 0.3302, 0.1254], ["Mo", 0.3292, 0.9943, 0.0626], ["S", 0.9985, 0.664, 0.9992], ["S", 0.9975, 0.6625, 0.1273], ["Mo", 0.1642, 0.162, 0.0639], ["S", 0.8307, 0.8282, 0.9995], ["S", 0.8306, 0.8297, 0.1275], ["Mo", 0.3323, 0.4978, 0.0643], ["S", 0.9981, 0.1613, 0.9995], ["S", 0.9966, 0.163, 0.1268], ["Mo", 0.498, 0.8293, 0.0632], ["S", 0.167, 0.4981, 0.9995], ["S", 0.1636, 0.4968, 0.1273], ["Mo", 0.4985, 0.3295, 0.064], ["S", 0.162, 0.995, 0.9996], ["S", 0.1641, 0.9953, 0.1274], ["Mo", 0.6645, 0.6632, 0.0638], ["S", 0.333, 0.3307, 0.0015], ["S", 0.3316, 0.3297, 0.1282], ["Mo", 0.8303, 0.9948, 0.0631], ["S", 0.4981, 0.6624, 0.9998], ["S", 0.4989, 0.6651, 0.1282], ["Mo", 0.6646, 0.1617, 0.0623], ["S", 0.331, 0.8284, 0.9991], ["S", 0.3314, 0.8298, 0.1271], ["Mo", 0.8319, 0.497, 0.0627], ["S", 0.4967, 0.1629, 0.999], ["S", 0.496, 0.1603, 0.1258], ["Mo", 0.9966, 0.8287, 0.0637], ["S", 0.6638, 0.4966, 0.9995], ["S", 0.6657, 0.4965, 0.1275], ["Mo", 0.9991, 0.3299, 0.0623], ["S", 0.6646, 0.9947, 0.9987], ["S", 0.6644, 0.9967, 0.1268], ["O", 0.8922, 0.3044, 0.392], ["Al", 0.3908, 0.7403, 0.4972], ["Ti", 0.9068, 0.5419, 0.5417], ["Ti", 0.2283, 0.039, 0.8194], ["Ti", 0.6, 0.3052, 0.7194], ["O", 0.4135, 0.9372, 0.6803], ["O", 0.2049, 0.387, 0.3929], ["O", 0.6699, 0.2449, 0.6537], ["Ti", 0.241, 0.1649, 0.4926], ["O", 0.5695, 0.0623, 0.43], ["Al", 0.6158, 0.5302, 0.3133], ["O", 0.1663, 0.9548, 0.6342], ["O", 0.3689, 0.0068, 0.8406], ["Al", 0.8822, 0.8355, 0.8291], ["O", 0.581, 0.3409, 0.5471], ["O", 0.3026, 0.8692, 0.3659], ["O", 0.4484, 0.4908, 0.822], ["O", 0.7909, 0.6063, 0.2805], ["N", 0.5904, 0.8593, 0.6557], ["Ti", 0.3226, 0.4841, 0.3202], ["O", 0.2121, 0.5584, 0.3051], ["Ti", 0.878, 0.1945, 0.5374], ["Ti", 0.2651, 0.9193, 0.5377], ["Al", 0.3932, 0.2591, 0.3341], ["O", 0.3491, 0.0784, 0.4824], ["Al", 0.5748, 0.6838, 0.6354], ["N", 0.7762, 0.6521, 0.8001], ["Ti", 0.6189, 0.2113, 0.5803], ["O", 0.2977, 0.1684, 0.8868], ["O", 0.5785, 0.2313, 0.7845], ["Ti", 0.5871, 0.5937, 0.7743], ["O", 0.6675, 0.061, 0.8597], ["O", 0.5677, 0.3462, 0.3058], ["Ti", 0.2003, 0.6436, 0.6], ["Al", 0.13, 0.4758, 0.5011], ["O", 0.7935, 0.6074, 0.5156], ["O", 0.0617, 0.4506, 0.6887], ["Al", 0.3858, 0.4836, 0.4298], ["O", 0.8775, 0.1967, 0.6216], ["O", 0.6595, 0.2212, 0.2193], ["N", 0.211, 0.2083, 0.7794], ["O", 0.9334, 0.5881, 0.3727], ["O", 0.3259, 0.8516, 0.4741], ["N", 0.4898, 0.5797, 0.2788], ["Ti", 0.7109, 0.9318, 0.8067], ["O", 0.5906, 0.9936, 0.7674], ["N", 0.2067, 0.2265, 0.5614], ["Al", 0.4964, 0.8535, 0.722], ["O", 0.067, 0.6378, 0.78], ["O", 0.5781, 0.765, 0.7716], ["O", 0.6526, 0.1374, 0.3259], ["N", 0.9676, 0.7468, 0.71], ["O", 0.8027, 0.1058, 0.466], ["Ti", 0.0084, 0.1211, 0.7248], ["O", 0.7037, 0.401, 0.4389], ["Al", 0.2648, 0.3724, 0.826], ["O", 0.3206, 0.731, 0.7479], ["Al", 0.5716, 0.1992, 0.2795], ["O", 0.5406, 0.432, 0.7301], ["O", 0.1261, 0.7729, 0.2897], ["O", 0.2277, 0.9671, 0.748], ["Ti", 0.7752, 0.9883, 0.619], ["Al", 0.3856, 0.9984, 0.4244], ["O", 0.8951, 0.2, 0.7305], ["O", 0.8065, 0.4209, 0.7258], ["N", 0.9203, 0.9885, 0.6646], ["N", 0.3663, 0.0904, 0.2763], ["O", 0.3907, 0.3452, 0.4717], ["O", 0.8862, 0.543, 0.6172], ["N", 0.3701, 0.7721, 0.5699], ["O", 0.1561, 0.4409, 0.8067], ["Al", 0.4901, 0.9245, 0.6118], ["O", 0.4124, 0.203, 0.6871], ["Ti", 0.0771, 0.0529, 0.6013], ["Ti", 0.2264, 0.9604, 0.3278], ["O", 0.0014, 0.5162, 0.4747], ["O", 0.3252, 0.4819, 0.7218], ["Al", 0.2663, 0.7363, 0.3096], ["O", 0.0305, 0.9018, 0.3512], ["Ti", 0.6071, 0.4436, 0.4859], ["Al", 0.8779, 0.4477, 0.4187], ["Ti", 0.9394, 0.7016, 0.3217], ["Ti", 0.7312, 0.1008, 0.3811], ["N", 0.4238, 0.0512, 0.5861], ["Ti", 0.1794, 0.7889, 0.7343], ["Ti", 0.8816, 0.3156, 0.6809], ["O", 0.3356, 0.1095, 0.3785], ["O", 0.6818, 0.6826, 0.6904], ["Ti", 0.8337, 0.8255, 0.5352], ["Ti", 0.1997, 0.5323, 0.7449], ["O", 0.8395, 0.8536, 0.4492], ["Al", 0.629, 0.0035, 0.4873], ["O", 0.4251, 0.5209, 0.6166], ["Ti", 0.0094, 0.7316, 0.6321], ["O", 0.5697, 0.5921, 0.4584], ["Ti", 0.548, 0.7519, 0.3146], ["O", 0.6982, 0.6903, 0.3567], ["O", 0.6621, 0.9053, 0.3695], ["O", 0.2579, 0.2794, 0.2973], ["N", 0.1405, 0.46, 0.5758], ["O", 0.7573, 0.8644, 0.8652], ["Ti", 0.6571, 0.7577, 0.4197], ["Al", 0.5399, 0.0746, 0.8171], ["O", 0.1023, 0.1182, 0.4373], ["N", 0.8804, 0.9496, 0.7697], ["Al", 0.342, 0.0392, 0.6561], ["Ti", 0.2429, 0.3767, 0.6078], ["Ti", 0.888, 0.5965, 0.7598], ["Ti", 0.0322, 0.2531, 0.4127], ["N", 0.1662, 0.2273, 0.6673], ["N", 0.0976, 0.7102, 0.5585], ["O", 0.9238, 0.8109, 0.5943], ["O", 0.9183, 0.0929, 0.369], ["O", 0.8168, 0.3296, 0.5437], ["O", 0.2067, 0.3259, 0.8947], ["O", 0.3032, 0.5649, 0.4753], ["N", 0.9014, 0.0202, 0.5552], ["Ti", 0.3203, 0.3033, 0.7174], ["Al", 0.9666, 0.9761, 0.4009], ["O", 0.4461, 0.4229, 0.3681], ["Al", 0.8478, 0.8248, 0.7089], ["O", 0.5651, 0.8255, 0.4742], ["O", 0.4351, 0.6466, 0.3758], ["O", 0.1262, 0.9751, 0.5302], ["O", 0.0407, 0.2955, 0.4872], ["N", 0.6571, 0.0525, 0.5605], ["O", 0.0606, 0.9081, 0.8451], ["O", 0.166, 0.717, 0.664], ["O", 0.6765, 0.7684, 0.5739], ["N", 0.4447, 0.8233, 0.2805], ["H", 0.3363, 0.0813, 0.236], ["H", 0.2389, 0.2507, 0.2595], ["H", 0.7454, 0.2198, 0.2212], ["H", 0.4943, 0.9291, 0.2867], ["H", 0.1184, 0.3132, 0.9032], ["H", 0.2521, 0.2258, 0.9008], ["H", 0.6768, 0.0579, 0.899], ["H", 0.365, 0.167, 0.9112]]}, "structure_after_r2scan": {"lattice_angstrom": [[11.0, 0.0, 0.0], [-5.5, 9.526, 0.0], [0.0, 0.0, 24.313]], "sites_fractional": [["Mo", 0.1657, 0.6369, 0.0641], ["S", 0.8331, 0.3045, 0.9993], ["S", 0.8347, 0.3036, 0.1266], ["Mo", 0.3314, 0.9692, 0.0632], ["S", 0.999, 0.6375, 0.9999], ["S", 0.9991, 0.6369, 0.1286], ["Mo", 0.1665, 0.1371, 0.0645], ["S", 0.8321, 0.8028, 0.0001], ["S", 0.8323, 0.8042, 0.1288], ["Mo", 0.3332, 0.4713, 0.0649], ["S", 0.0002, 0.1363, 0.9997], ["S", 0.9993, 0.1374, 0.1281], ["Mo", 0.4992, 0.8038, 0.064], ["S", 0.1678, 0.4718, 0.9999], ["S", 0.1654, 0.4703, 0.1286], ["Mo", 0.5, 0.3036, 0.065], ["S", 0.1641, 0.9697, 0.9999], ["S", 0.1664, 0.9701, 0.1285], ["Mo", 0.6658, 0.6369, 0.0646], ["S", 0.335, 0.3052, 0.0018], ["S", 0.3331, 0.3038, 0.1294], ["Mo", 0.8326, 0.9703, 0.0639], ["S", 0.4994, 0.6368, 0.0001], ["S", 0.4997, 0.6384, 0.1288], ["Mo", 0.6656, 0.1369, 0.0635], ["S", 0.3321, 0.8025, 0.9994], ["S", 0.3323, 0.8039, 0.1281], ["Mo", 0.8327, 0.4707, 0.0641], ["S", 0.4984, 0.1375, 0.9993], ["S", 0.4967, 0.1334, 0.1272], ["Mo", 0.9986, 0.8034, 0.0645], ["S", 0.6654, 0.4704, 0.0003], ["S", 0.6667, 0.4702, 0.1291], ["Mo", 0.0006, 0.3041, 0.0633], ["S", 0.666, 0.9701, 0.9996], ["S", 0.6659, 0.9712, 0.1281], ["O", 0.8859, 0.3108, 0.3918], ["Al", 0.3916, 0.7452, 0.5002], ["Ti", 0.9049, 0.547, 0.5414], ["Ti", 0.2384, 0.0497, 0.8119], ["Ti", 0.6054, 0.3149, 0.7184], ["O", 0.4124, 0.9395, 0.6817], ["O", 0.2009, 0.3979, 0.3941], ["O", 0.6733, 0.2522, 0.6533], ["Ti", 0.2357, 0.1697, 0.4908], ["O", 0.5638, 0.064, 0.4283], ["Al", 0.6161, 0.5398, 0.3127], ["O", 0.1687, 0.9584, 0.6275], ["O", 0.3681, 0.9993, 0.8294], ["Al", 0.8915, 0.8477, 0.8262], ["O", 0.5748, 0.3442, 0.5481], ["O", 0.2881, 0.8722, 0.3702], ["O", 0.4591, 0.5035, 0.8241], ["O", 0.7874, 0.6141, 0.2774], ["N", 0.5922, 0.8656, 0.6558], ["Ti", 0.323, 0.4924, 0.3207], ["O", 0.2138, 0.5694, 0.3088], ["Ti", 0.8716, 0.2022, 0.5364], ["Ti", 0.2606, 0.9301, 0.5411], ["Al", 0.3888, 0.2646, 0.3348], ["O", 0.3459, 0.0836, 0.4848], ["Al", 0.5728, 0.6885, 0.6351], ["N", 0.783, 0.6622, 0.7988], ["Ti", 0.6106, 0.2137, 0.5812], ["O", 0.309, 0.1646, 0.8832], ["O", 0.5817, 0.2394, 0.7835], ["Ti", 0.5921, 0.6031, 0.7743], ["O", 0.6696, 0.0681, 0.8585], ["O", 0.5659, 0.3557, 0.3085], ["Ti", 0.1968, 0.646, 0.6015], ["Al", 0.1271, 0.4824, 0.5004], ["O", 0.7893, 0.6088, 0.5155], ["O", 0.071, 0.4595, 0.6873], ["Al", 0.3812, 0.4888, 0.4309], ["O", 0.878, 0.2034, 0.6194], ["O", 0.6577, 0.2421, 0.2196], ["N", 0.2299, 0.2223, 0.7789], ["O", 0.924, 0.5918, 0.3721], ["O", 0.3309, 0.8613, 0.479], ["N", 0.4917, 0.5944, 0.2807], ["Ti", 0.719, 0.9429, 0.8063], ["O", 0.6029, 0.0062, 0.7646], ["N", 0.2021, 0.2289, 0.56], ["Al", 0.5019, 0.8607, 0.7226], ["O", 0.0729, 0.6472, 0.7792], ["O", 0.5842, 0.7752, 0.7723], ["O", 0.6492, 0.1421, 0.3248], ["N", 0.9686, 0.7563, 0.7087], ["O", 0.7961, 0.1109, 0.4652], ["Ti", 0.0083, 0.1287, 0.72], ["O", 0.6979, 0.4014, 0.4399], ["Al", 0.2762, 0.3825, 0.8269], ["O", 0.327, 0.7371, 0.7491], ["Al", 0.5693, 0.2098, 0.2805], ["O", 0.5473, 0.4413, 0.7305], ["O", 0.1185, 0.7845, 0.2926], ["O", 0.2317, 0.9824, 0.7359], ["Ti", 0.7704, 0.9916, 0.6164], ["Al", 0.3792, 0.0012, 0.4266], ["O", 0.8989, 0.2105, 0.7282], ["O", 0.8126, 0.4289, 0.7247], ["N", 0.9201, 0.9949, 0.6612], ["N", 0.3635, 0.1003, 0.2796], ["O", 0.386, 0.3493, 0.4717], ["O", 0.8896, 0.5481, 0.6174], ["N", 0.3703, 0.7687, 0.5739], ["O", 0.1617, 0.4454, 0.8081], ["Al", 0.4868, 0.9282, 0.6131], ["O", 0.4191, 0.2159, 0.6846], ["Ti", 0.0725, 0.0545, 0.5984], ["Ti", 0.2164, 0.9675, 0.3301], ["O", 0.9988, 0.5238, 0.4742], ["O", 0.3348, 0.4942, 0.7242], ["Al", 0.2529, 0.7429, 0.3128], ["O", 0.0228, 0.9119, 0.3519], ["Ti", 0.6031, 0.4466, 0.4865], ["Al", 0.8726, 0.4539, 0.4188], ["Ti", 0.9236, 0.7085, 0.3238], ["Ti", 0.7287, 0.1085, 0.3808], ["N", 0.4206, 0.0553, 0.5888], ["Ti", 0.1897, 0.7981, 0.7344], ["Ti", 0.8877, 0.3268, 0.6784], ["O", 0.3295, 0.115, 0.3809], ["O", 0.6812, 0.6896, 0.6899], ["Ti", 0.8307, 0.833, 0.5339], ["Ti", 0.204, 0.5382, 0.7464], ["O", 0.8343, 0.8596, 0.449], ["Al", 0.6228, 0.0069, 0.4865], ["O", 0.4241, 0.5222, 0.6177], ["Ti", 0.0087, 0.7398, 0.6318], ["O", 0.5655, 0.5948, 0.4596], ["Ti", 0.5382, 0.7679, 0.3156], ["O", 0.7101, 0.6877, 0.3605], ["O", 0.6647, 0.9079, 0.3671], ["O", 0.2571, 0.2901, 0.2971], ["N", 0.1389, 0.4643, 0.5751], ["O", 0.7712, 0.8787, 0.8643], ["Ti", 0.6515, 0.7566, 0.4187], ["Al", 0.5466, 0.0819, 0.8141], ["O", 0.0953, 0.1264, 0.4367], ["N", 0.8841, 0.9592, 0.7672], ["Al", 0.3335, 0.0406, 0.6629], ["Ti", 0.242, 0.3802, 0.6064], ["Ti", 0.8942, 0.6066, 0.7584], ["Ti", 0.0281, 0.2621, 0.4122], ["N", 0.1679, 0.2374, 0.6671], ["N", 0.0984, 0.7161, 0.5587], ["O", 0.9217, 0.8152, 0.5927], ["O", 0.9129, 0.102, 0.3685], ["O", 0.8133, 0.3354, 0.543], ["O", 0.2196, 0.3238, 0.8944], ["O", 0.3014, 0.5714, 0.4761], ["N", 0.8978, 0.0242, 0.5527], ["Ti", 0.3285, 0.3163, 0.716], ["Al", 0.9581, 0.9842, 0.4011], ["O", 0.4375, 0.4287, 0.3688], ["Al", 0.8472, 0.8327, 0.7071], ["O", 0.5638, 0.8297, 0.4743], ["O", 0.4398, 0.6576, 0.3781], ["O", 0.1175, 0.98, 0.5274], ["O", 0.0341, 0.3023, 0.4868], ["N", 0.6529, 0.0568, 0.5603], ["O", 0.0717, 0.9166, 0.8366], ["O", 0.1639, 0.7218, 0.6658], ["O", 0.6754, 0.7765, 0.5745], ["N", 0.4305, 0.834, 0.2833], ["H", 0.3322, 0.0844, 0.2393], ["H", 0.2332, 0.26, 0.2595], ["H", 0.7527, 0.2618, 0.2229], ["H", 0.4823, 0.9407, 0.287], ["H", 0.1294, 0.3101, 0.9048], ["H", 0.2639, 0.2211, 0.8973], ["H", 0.6812, 0.0688, 0.8978], ["H", 0.3464, 0.1319, 0.9117]]}, "definitions": "The barrier for holes is the channel's valence edge less the insulator's, and that for electrons is the insulator's conduction edge less the channel's. By our own rule, the glass's valence edge passes over one filled level for every 20 anions, which in oxides usually puts it 0.2 to 0.7 eV under the highest, and with nitrogen can put it further. Its conduction edge passes over up to as many empty levels that are spread over fewer than ten atoms.", "run_times": ["r²SCAN and HSE06 on the channel in our DFT code, 2 runs (3 to 12 atoms): 8 to 30 s each on 16 vCPUs (AMD EPYC, Intel Xeon).", "melt, quench and vibrations of the glass with PET-MAD, 6 runs (113 atoms): 2,168 to 2,522 s each on 4 vCPUs (AMD EPYC).", "r²SCAN relaxation of the glass in our DFT code, 6 runs (113 atoms): 167 to 405 s each on 16 vCPUs (AMD EPYC).", "levels of the glass in our DFT code, once with HSE06 and twice with dielectric-dependent PBE0, 6 runs (113 atoms): 257 to 514 s each on 16 vCPUs (AMD EPYC).", "melt and quench of the film with PET-MAD, 16 runs (138 atoms): 1,453 to 4,272 s each on 4 vCPUs (AMD EPYC, Intel Xeon).", "relaxation of the sheet on the film with PET-MAD and D3, 16 runs (174 atoms): 277 to 660 s each on 4 vCPUs (AMD EPYC, Intel Xeon).", "r²SCAN+rVV10 relaxation of the stack in our DFT code, 16 runs (174 atoms): 69 to 223 s each on 16 vCPUs (AMD EPYC, Intel Xeon)."]}